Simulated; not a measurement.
{"formula": "Cs3KTe2", "space_group": "P-4m2", "property": "effective masses", "method": {"name": "r²SCAN+rVV10 without spin–orbit coupling or phonons, as the bare bands' conductivity masses, averaged over each edge's carriers at 300 K", "program": "The DFT code and BoltzTraP2 26.3.1", "known_error": "In our tests against HSE06 with spin–orbit coupling, r²SCAN's mean masses were 8% off for the electrons of 12 semiconductors and 13% off for the holes of nine, which were mostly too light."}, "notes": ["A carrier's mass is the harmonic mean over directions.", "The distance to the next band is the least at one k-point, among the states within 0.1 eV of the edge.", "Spin–orbit coupling on its heavy atoms can change the masses markedly.", "The remaining notes are on the crystal's structure and ground state.", "The gap in r²SCAN+rVV10 is typically 20 to 30% too narrow, by our tests.", "With spin–orbit coupling a gap in r²SCAN+rVV10 is usually too narrow, so it needn't be nearer the real one than the gap without."], "values": {"electron_mass_mₑ": 0.34, "electron_masses_by_direction_mₑ": {"in the ab plane": 0.33, "along c": 0.34}, "electron_density_of_states_mass_mₑ": 0.33, "effective_density_of_conduction_states_at_300_K_per_cm3": 4.8e+18, "conduction_bottom_at": "Γ", "distance_to_the_next_conduction_band_eV": 0.56, "hole_mass_mₑ": 2.7, "hole_masses_by_direction_mₑ": {"in the ab plane": 3.8, "along c": 1.7}, "hole_density_of_states_mass_mₑ": 2.6, "effective_density_of_valence_states_at_300_K_per_cm3": 1e+20, "valence_top_at": "M", "distance_to_the_next_valence_band_eV": 0.03}, "structure": {"cell": {"a": 6.16, "c": 8.698}, "sites": [["Cs", "1a", 0, 0, 0], ["Cs", "1b", 0.5, 0.5, 0], ["Cs", "1c", 0.5, 0.5, 0.5], ["K", "1d", 0, 0, 0.5], ["Te", "2g", 0, 0.5, 0.2611]], "relaxed_in": "r²SCAN+rVV10", "starting_structure": "a calculated one from the Open Quantum Materials Database"}, "ground_state": {"method": "r²SCAN+rVV10", "program": "dft", "energy_above_hull_meV_per_atom": 56, "magnetic_order": "none"}, "run_times": {"this_property": ["r²SCAN+rVV10 single point with band energies, 2 runs (6 atoms, 36 k-points): 13 s (bands at 24 k-points) and 21 s (bands at 39 k-points) on 4 vCPUs (Intel Xeon).", "r²SCAN+rVV10 single point with band energies, 4 runs (6 atoms, 36 k-points): from 10 s (bands at 141 k-points) to 20 s (bands at 320 k-points) on 16 vCPUs (Intel Xeon), summing to 65 s.", "BoltzTraP2, band interpolation and Boltzmann transport (6 atoms, 6 bands, 248 irreducible k-points): 6 s on 4 vCPUs (AMD EPYC).", "Together these used 20 vCPU-minutes."]}}